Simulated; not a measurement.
{"formula": "Hf2(CN2)N2", "space_group": "P-3m1", "property": "orbital make-up of the electronic states", "method": {"name": "r²SCAN, with Löwdin's projections of the states", "program": "our DFT code", "known_error": "In our tests on 61 crystals, our DFT code and VASP agreed within 0.05 eV on a centre and 1 point on a share nine times in ten, but another choice of orbitals often changes a share by 10 to 60% of itself, and typically moves a centre by 0.1 eV, or by 0.3 for an early metal's d and 0.7 for a metal's p."}, "notes": ["Our DFT code projects the states on free atoms' orbitals, made orthogonal by Löwdin's method, and our own script averages over energy, so counts and shares are approximate.", "A shell's centre is the mean energy of the middle 80% of its filled states, over all its element's atoms, and its marks are the means around their 10% and 90% points. Its count includes its share of the bonds, so a formally empty shell has one too.", "What a shell has below the lowest energy that is counted, as in the 2s bands of N, O and F, is left out, so its count can be short.", "Energies are from the valence-band top, and states are counted down to −12 eV. A shell may have gaps between its marks, so its centre is a mean and needn't be a level. Weight in a distant band can pull a mark far out, and the centre too.", "The shares of the highest filled and the lowest empty state are means over any states that are degenerate with them. Those within 0.3 eV can differ, since a flatter band nearby can outweigh that state.", "The rest of the states lies in shells that aren't named, such as most elements' outer s, or in no orbital, as between the atoms. Most metals' empty p shells aren't projected on, so their neighbours' counts and shares take in part of that weight.", "These states are calculated without spin–orbit coupling, which would split Hf 5d.", "The remaining notes are on the crystal's structure and ground state.", "The gap in r²SCAN is typically 20 to 30% too narrow, by our tests."], "values": {"filled_shells": {"Hf 5d": {"electrons_per_atom": 2.0, "centre_eV": -3.37, "lower_mark_eV": -6.5, "upper_mark_eV": -1.1}, "C 2p": {"electrons_per_atom": 1.9, "centre_eV": -5.61, "lower_mark_eV": -6.4, "upper_mark_eV": -4.1}, "N 2p": {"electrons_per_atom": 4.1, "centre_eV": -3.22, "lower_mark_eV": -6.6, "upper_mark_eV": -0.7}}, "shares_within_0.3_eV_of_the_valence_band_top_percent": {"N 2p": 85, "Hf 5d": 9, "the rest": 6}, "shares_within_0.3_eV_of_the_conduction_band_bottom_percent": {"Hf 5d": 81, "N 2p": 13, "C 2p": 1, "the rest": 6}, "shares_of_the_highest_filled_state_percent": {"N 2p": 87, "Hf 5d": 6, "the rest": 7}, "shares_of_the_lowest_empty_state_percent": {"Hf 5d": 83, "N 2p": 11, "the rest": 6}}, "structure": {"cell": {"a": 3.515, "c": 8.041}, "sites": [["Hf", "2d", "1/3", "2/3", 0.3358], ["C", "1a", 0, 0, 0], ["N", "2c", 0, 0, 0.1524], ["N", "2d", "1/3", "2/3", 0.6057]], "relaxed_in": "r²SCAN", "starting_structure": "a calculated one, made by putting other elements into a structure from the Materials Project or the Crystallography Open Database and relaxing it with the learned potential PET-OMat"}, "ground_state": {"method": "r²SCAN", "program": "our DFT code", "energy_above_hull_meV_per_atom": 0, "magnetic_order": "none"}, "run_times": {"this_property": ["Our DFT code, r²SCAN single point with density of states (7 atoms, 192 k-points, 2,268-point k-mesh for the density of states): 13 s on 4 vCPUs (AMD EPYC)."]}}